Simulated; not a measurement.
{"formula": "Mn2Pd9Sb", "space_group": "P4/mmm", "property": "magnetic ground state among collinear orders", "method": {"name": "r²SCAN", "program": "dft", "known_error": "On metals of V to Ni other than oxides and halides in our tests, it told rightly whether a magnet has a net moment or is an antiferromagnet in 82 of 96, made strong magnets' net moments 14% too large on average, and gave moments to 13 of 22 that have no magnetic order. Its competing phases and elements may have used any of our builds. Put on one zero, their energies agreed within 0.13 meV per atom in nine of ten, but about one magnetic run in fifty ended in another state."}, "notes": ["The moments are spins alone, and a site's is that within a sphere whose radius is about 0.4 of its atom's shortest bond.", "A label such as Pd1 counts that element's sites, in the structure's order.", "The values with spin–orbit coupling rest on a further run, with no atom moved and the spins started along c. All the others leave it out.", "Moments that are too large can reverse the polarisation's sign, as they do in iron.", "In our tests r²SCAN made most magnetic metals' net moments too large, a few by over half. A weak moment can be several times too large, and even a large one may not be real."], "caution": "Some of these results are doubtful; see the notes after them.", "structure": {"cell": {"a": 3.96, "c": 11.709}, "sites": [["Mn", "2g", 0, 0, 0.3388], ["Pd", "1c", 0.5, 0.5, 0], ["Pd", "2e", 0, 0.5, 0.5], ["Pd", "2h", 0.5, 0.5, 0.3355], ["Pd", "4i", 0, 0.5, 0.1717], ["Sb", "1a", 0, 0, 0]], "relaxed_in": "r²SCAN", "starting_structure": "a calculated one from the Alexandria database"}, "values": {"magnetic_order": "ferromagnetic", "kind_of_order_is_decided_in_this_method": true, "net_moment_μB_per_formula_unit": 9.65, "magnetisation_T": 0.61, "site_moments_μB": {"Mn": 4.18, "Pd1": 0.04, "Pd2": 0.22, "Pd3": 0.21, "Pd4": 0.1}, "spin_polarisation_at_fermi_level_percent": -20, "with_spin_orbit": {"sizes_of_spin_moments_μB": {"Mn": 4.18, "Pd": {"from": 0.04, "to": 0.23}}, "net_spin_moment_μB_per_formula_unit": 9.71}, "without_it_on_the_same_k_points": {"sizes_of_spin_moments_μB": {"Mn": 4.19, "Pd": {"from": 0.04, "to": 0.24}}, "net_spin_moment_μB_per_formula_unit": 9.76}, "list_of_orders": [{"order": "parallel spins", "energy_meV_per_magnetic_atom": 0}, {"order": "spins opposed in none of the Mn–Mn pairs at 3.78 Å, none at 3.95 Å and all at 7.95 Å", "energy_meV_per_magnetic_atom": 4.9}, {"order": "spins opposed in none of the Mn–Mn pairs at 3.78 Å, 1/4 at 3.95 Å and none at 7.95 Å", "energy_meV_per_magnetic_atom": 27}, {"order": "spins opposed in all of the Mn–Mn pairs at 3.78 Å, none at 3.95 Å and none at 7.95 Å", "energy_meV_per_magnetic_atom": 29}]}, "ground_state": {"method": "r²SCAN", "program": "dft", "energy_above_hull_meV_per_atom": 13}, "notes_on_the_results": {"notes": ["By their coarse meshes of k-points, the list's energies can be several meV off.", "The polarisation is averaged over about 0.1 eV, and is negative since it favours the minority spin.", "This is the lowest state found from 13 collinear starts. The list's distances and energies, per Mn, are from rougher runs with fewer k-points, on the structure relaxed from parallel spins. With the full k-points, and relaxed only where that promised a gain, the best other state lies 4.9 meV per Mn higher. The list leaves out further states, from +37 up."]}}